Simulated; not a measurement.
{"formula": "Sr2AuSb", "space_group": "Fm-3m", "property": "band gap under pressure", "method": {"name": "r²SCAN+rVV10, from cells of slightly less and more volume with the shape and atoms relaxed, at 0 K", "program": "dft", "known_error": "In our tests of r²SCAN on nine mostly stiff crystals without moments, the gap's dE/d ln V was on average 1.0 eV from the measured one and its dE/dP 7 meV per GPa, though a soft crystal's error per GPa can be many times that."}, "notes": ["The slopes leave out spin–orbit coupling, which can change them.", "The remaining notes are on the crystal's structure and ground state.", "Without spin–orbit coupling, a narrow gap in r²SCAN+rVV10 of a compound of Sb, Te, Hg or Tl can be too wide as well as too narrow.", "With spin–orbit coupling a gap in r²SCAN+rVV10 is usually too narrow, so it needn't be nearer the real one than the gap without."], "caution": "Some of these results are doubtful; see the notes after them.", "structure": {"cell": {"a": 7.834}, "sites": [["Sr", "8c", 0.25, 0.25, 0.25], ["Au", "4a", 0, 0, 0], ["Sb", "4b", 0.5, 0.5, 0.5]], "relaxed_in": "r²SCAN+rVV10", "starting_structure": "a calculated one from the Materials Project"}, "values": {"gap_slope_with_pressure_meV_per_GPa": -28.4, "gap_slope_with_log_volume_eV": 1.22, "least_direct_gap_slope_with_log_volume_eV": null, "hydrostatic_bulk_modulus_GPa": 42.9}, "ground_state": {"method": "r²SCAN+rVV10", "program": "dft", "energy_above_hull_meV_per_atom": 16, "band_gap_eV": 0.8, "band_gap_with_spin_orbit_eV": 0.65, "magnetic_order": "none"}, "notes_on_the_results": {"notes": ["With 2% less and more volume (steps of 0.02 in ln V), and the shape and atoms relaxed, the pressure changes by +0.90 and −0.82 GPa, which is a bulk modulus of 42.9 GPa.", "The r²SCAN+rVV10 gap changes by −25 meV when squeezed and by +24 meV when stretched, so dE/d ln V is 1.22 eV and dE/dP is −28.4 meV per GPa.", "The least direct gap changes by −37 meV when squeezed and by −14 meV when stretched. Those make no single slope. The squeezed side alone gives a dE/d ln V of 1.85 eV and the stretched side −0.70, and neither counts as a result."]}, "run_times": {"this_property": ["r²SCAN+rVV10 relaxation in a fixed cell, 3 runs (4 atoms, 7×7×7 k-mesh, 1 step): 7 to 9 s each on 4 vCPUs (AMD EPYC), summing to 23 s.", "r²SCAN+rVV10 single point with band energies, 3 runs (4 atoms, 6×6×6 k-mesh, bands at 23 k-points): 7 s each on 4 vCPUs (AMD EPYC), summing to 21 s.", "Together these used 2.9 vCPU-minutes."]}}